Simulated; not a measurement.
{"formula": "La3AgSi2", "space_group": "Pnma", "property": "relaxed structure and formation energy", "method": {"name": "r²SCAN", "program": "dft", "known_error": "On alloys and other crystals with few anions or none in our tests, it missed measured formation enthalpies by 0.05 eV per atom and volumes by 1.5% on average. Its competing phases and elements may have used any of our builds. Put on one zero, their energies agreed within 0.13 meV per atom in nine of ten, but about one magnetic run in fifty ended in another state."}, "notes": ["The hull is built from a list of measured and predicted phases of these elements, in the same method. Most of those were relaxed by a learned potential and then loosely by DFT, which in a few left the potential's cell as it was.", "In our tests the cohesive energies of 22 transition metals missed by 0.4 eV per atom on average, and a compound carries its elements' errors in proportion.", "The states at the Fermi level are averaged over about 0.1 eV.", "A label such as La1 counts that element's sites, in the structure's order.", "The formation energy is relative to double hcp La, fcc Ag and diamond Si.", "Our list of phases has no other structure of this formula, so none was compared.", "r²SCAN can give a metal moments that are too large, or that the real one lacks, and can choose the wrong order."], "structure": {"cell": {"a": 12.249, "b": 4.448, "c": 12.178}, "sites": [["La", "4c", 0.0535, 0.25, 0.1236], ["La", "4c", 0.2014, 0.25, 0.8094], ["La", "4c", 0.3718, 0.25, 0.0656], ["Ag", "4c", 0.1284, 0.25, 0.3728], ["Si", "4c", 0.3105, 0.25, 0.4972], ["Si", "4c", 0.4768, 0.25, 0.8212]], "relaxed_in": "r²SCAN", "before_relaxation": {"source": "a guess, made by putting other elements into a known structure and scaling its cell", "space_group": "Pnma", "cell": {"a": 12.313, "b": 4.374, "c": 11.877}, "sites": [["La", "4c", 0.0592, 0.25, 0.1147], ["La", "4c", 0.205, 0.25, 0.7934], ["La", "4c", 0.3795, 0.25, 0.0615], ["Ag", "4c", 0.1314, 0.25, 0.3608], ["Si", "4c", 0.2991, 0.25, 0.4872], ["Si", "4c", 0.4669, 0.25, 0.8137]]}}, "values": {"formation_energy_eV_per_atom": -0.622, "energy_above_hull_meV_per_atom": 34, "cohesive_energy_eV_per_atom": 4.62, "band_gap_eV": 0.0, "states_at_fermi_level_per_eV_per_atom": 0.38, "unenhanced_sommerfeld_coefficient_mJ_per_K2_per_mol_of_atoms": 0.9, "density_g_per_cm3": 5.81, "volume_Å3_per_atom": 27.65, "magnetic_order": "ferromagnetic", "kind_of_order_is_decided_in_this_method": true, "net_moment_μB_per_formula_unit": 1.86, "dimensions_of_bonding": 3, "is_polar": false, "nearest_neighbours_Å": {"Ag–Si": 2.65, "La–Ag": 3.14, "La–Si": 3.18}, "neighbours": {"La1": "1 Ag at 3.17 Å, 5 Si (2 at 3.18, 2 at 3.30 and 1 at 3.32 Å) and 5 La (2 at 3.92, 1 at 3.96 and 2 at 3.97 Å)", "La2": "2 Ag at 3.14 Å, 5 Si (4 at 3.18 to 3.38 and 1 at 4.03 Å) and 5 La (1 at 3.75, 2 at 3.82 and 2 at 3.92 Å)", "La3": "5 Si (2 at 3.21, 1 at 3.24 and 2 at 3.26 Å), 3 Ag at 3.23 Å and 4 La (1 at 3.75, 2 at 3.82 and 1 at 3.96 Å)", "Ag": "3 Si (2 at 2.65 and 1 at 2.70 Å) and 6 La (2 at 3.14, 1 at 3.17 and 3 at 3.23 Å)", "Si1": "1 Ag at 2.70 Å and 8 La (7 at 3.18 to 3.32 and 1 at 4.03 Å)", "Si2": "2 Ag at 2.65 Å (114° apart) and 7 La at 3.18 to 3.38 Å"}, "lowest_mixture_of_other_formulas": [{"formula": "La4Si3", "space_group": "I-43d", "share_of_atoms": 0.7, "formation_energy_eV_per_atom": -0.762, "structure_is_by_analogy": true}, {"formula": "LaAg2", "space_group": "Imma", "share_of_atoms": 0.2, "formation_energy_eV_per_atom": -0.3, "structure_is_from": "the Materials Project"}, {"formula": "LaAgSi", "space_group": "P6_3/mmc", "share_of_atoms": 0.1, "formation_energy_eV_per_atom": -0.622, "structure_is_by_analogy": true}], "energy_above_that_mixture_meV_per_atom": 34}, "notes_on_the_results": {"notes": ["DFT reaches this structure both by itself and after a learned potential has taken the relaxation's first steps. No distortion of lower symmetry was looked for, except any that an order of spins or orbitals brings, so the crystal may be unstable against one."]}, "run_times": {"relaxation_and_ground_state": ["The learned potential PET-MAD, first guess at the structure, which DFT may not use (24 atoms): 17 s on 4 vCPUs (Intel Xeon).", "r²SCAN single point, 3 runs (24 atoms): from 35 s to 61 s (both of those: 20 k-points, spin-polarised) on 4 vCPUs, summing to 2.4 min.", "r²SCAN single point, 34 runs (spin-polarised): from 23 s to 4.0 min (both of those: 24 atoms, 48 k-points, light settings) on 16 vCPUs, summing to 53 min.", "r²SCAN relaxation, 3 runs (24 atoms, spin-polarised): from 39 s (24 k-points, 5 steps) to 96 s (72 k-points, 6 steps) on 16 vCPUs, summing to 3.4 min.", "r²SCAN single point with band energies (24 atoms, 126 k-points, bands at 74 k-points, spin-polarised): 1.9 min on 16 vCPUs (Intel Xeon).", "Together these used 16 vCPU-hours."]}}